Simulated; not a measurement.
{"formula": "CuZn2AlS4", "space_group": "I-42m", "property": "point defect", "of": {"defect": "S vacancy"}, "method": {"name": "r²SCAN supercell at one k-point, searched from several starting structures in PBEsol, corrected for its size, and set against HSE06's band edges", "program": "VASP 6.6.1, with our DFT code for the band edges and the permittivity, and pydefect 0.10.1 for the correction", "known_error": "Seven anion vacancies' levels were 0.6 eV from measured ones on average; formation energies were 0.5 eV off for Schottky and Frenkel pairs, nearly all in halides, and a like calculation of neutral oxygen vacancies was 0.8 eV off."}, "notes": ["The remaining notes are on the crystal's structure and ground state.", "r²SCAN puts Cu's and Ag's filled d levels too high, so such a compound's gap is typically 0.6 to 1.1 eV too narrow, and can close."], "caution": "Some of these results are doubtful; see the notes after them.", "structure": {"cell": {"a": 5.343, "c": 10.63}, "sites": [["Cu", "2a", 0, 0, 0], ["Zn", "4d", 0, 0.5, 0.25], ["Al", "2b", 0, 0, 0.5], ["S", "8i", 0.2463, 0.2463, 0.3786]], "relaxed_in": "r²SCAN", "starting_structure": "a calculated one, made by putting other elements into a structure from the Materials Project or the Crystallography Open Database and relaxing it with the learned potential PET-OMat"}, "values": {"host_band_gap_eV": 3.08, "stable_charges": [2, 0, -1, -2], "transition_levels": [{"charges": "+2/0", "above_valence_band_eV": 0.91, "below_conduction_band_eV": 2.18}, {"charges": "0/-1", "above_valence_band_eV": 2.36, "below_conduction_band_eV": 0.72}, {"charges": "-1/-2", "above_valence_band_eV": 2.92, "below_conduction_band_eV": 0.16}], "formation_energy_with_fermi_level_at_valence_band_top_eV": {"+2": 0.72, "+1": 1.92, "0": 2.53, "-1": 4.89, "-2": 7.82}, "formation_energy_with_fermi_level_in_mid_gap_eV": 2.53, "growth_for_these_energies": {"favours_the_defect": "most", "chemical_potentials_from_elements_at_0_K_eV": {"S": -1.31}, "in_equilibrium_with": ["elemental Cu", "solid ZnS from the Materials Project", "solid ZnAl₂S₄ from the Materials Project"]}, "opposite_growth": {"chemical_potentials_from_elements_at_0_K_eV": {"S": 0.0}, "in_equilibrium_with": ["elemental S"], "adds_to_formation_energy_eV": 1.31}, "unpaired_electrons": {"+2": 0, "0": 0, "-1": 1, "-2": 0}, "capture_of_a_carrier": {"charge_before": 2, "captures": "electron", "zero_phonon_line_eV": 1.88, "relaxation_energy_eV": 1.2, "mean_phonon_energy_meV": 15, "huang_rhys_factor": 82.2, "classical_barrier_to_nonradiative_capture_eV": 0.1, "emission_peak_if_radiative_eV": 0.69, "emission_width_at_300_K_eV": 0.59}}, "ground_state": {"method": "r²SCAN", "program": "our DFT code", "energy_above_hull_meV_per_atom": 1, "magnetic_order": "none"}, "notes_on_the_results": {"notes": ["Charges from +2 to −4 were calculated, in a supercell of 48 atoms whose images lie 10.0 Å apart. There, at one mean-value k-point, away from Γ, VASP relaxed 19 defect structures with PBEsol, and then, with r²SCAN, the best at each charge that the defect held. A relaxation stops, often at its first step in the second functional, once it is predicted to gain under 4 meV more in the first or 8 meV in the second, and that gain is counted. One that runs out of steps may have up to 50 meV left. The size correction (after Kumagai and Oba) uses a static permittivity of 8.3.", "Aligned by the mean electrostatic potential, HSE06's valence-band top lies 0.75 eV below r²SCAN's, and its conduction-band bottom 0.12 eV above r²SCAN's, whose gap is 2.21 eV with the supercell's settings. Unless it is said below, a deep level stays put while those edges move, so its depth changes by that edge's shift.", "The level (+2/0) takes more than one electron at once (negative U), and there the charge +1 lies 0.29 eV higher.", "At a charge of +2, its nearest Al (at first 2.26 Å away) moves about 0.7 Å outwards, its nearest Cu (at first 2.31 Å away) moves about 0.55 Å outwards, and its 2 nearest Zn (at first 2.33 Å away) move about 0.6 Å outwards. At a charge of 0, one Cu atom nearby moves 1.0 Å towards the site, and then has 3 S at 2.60 to 2.73 Å, 1 Al at 2.70 Å and 2 Zn at 2.71 Å. At a charge of −1, with one unpaired electron and 61% of the atoms' spin on one Cu, one Al and two Zn, one Cu atom nearby moves 1.2 Å towards the site, and then has 1 Al at 2.47 Å, 2 Zn at 2.58 Å and 2 S at 2.66 Å. At a charge of −2, one Zn atom nearby moves 1.3 Å towards the site, and then has 1 Al at 2.46 Å, 2 S at 2.63 to 2.93 Å, 1 Cu at 2.64 Å and 1 Zn at 2.64 Å, while one other Zn atom moves 1.1 Å.", "At a charge of +2 the defect can capture an electron from the conduction-band bottom, which frees 1.88 eV. The atoms then move, by 5.6 amu^½ Å in mass-weighted distance, and give 1.20 eV to phonons, so the emission peaks at 0.69 eV. Of that relaxation, 0.06 eV is the correction for the cell's size, mostly for the ions' polarisation beyond it. The motion and its forces are only those within the cell. By the forces that set off that motion, the phonons' mean energy is 15 meV, and so the Huang–Rhys factor is 82. That makes the band 0.31 eV wide at half its height in the cold, and 0.59 eV at 300 K. The two states' parabolas cross 0.10 eV up, which is the classical barrier to capture without light. Any error in HSE06's gap passes into these energies. This capture is at the level (+2/+1), 1.20 eV above the valence-band top and 1.88 eV below the conduction-band bottom. That isn't among the levels above, since the state at a charge of +1 misses being stable by 0.29 eV where it comes nearest. In that state, with one unpaired electron and 37% of the atoms' spin on one Al, its nearest Al (at first 2.26 Å away) moves about 0.1 Å inwards, its nearest Cu (at first 2.31 Å away) moves about 0.5 Å outwards, and its 2 nearest Zn (at first 2.33 Å away) move about 0.35 Å outwards. Stiff modes rule the phonons' mean energy, so the Huang–Rhys factor is a lower bound. In our tests in GaN, this method's emission peaks were 0.15 to 0.9 eV too low.", "That near the conduction-band bottom, and at so high a charge, (−1/−2) may not lie in the gap at all, given the error of the correction for the cell's size. Not every starting structure settled in the search for a distortion that traps an electron at a charge of +2, so a lower state at a charge of +1 may have been missed.", "These further numbers aren't settled. At a charge of +1 the search for a trapped electron found one that is bound by 1.55 eV, but its level reached the gap's other edge, where this method can't follow it. The distortion that traps the electron costs 0.96 eV, so that its light would peak at 0.57 eV.", "With the Fermi level at the valence-band top, the formation energy is 11.90 eV at a charge of −3 and 16.22 eV at −4. By these runs those charges are never stable, and in a larger cell the defect may not keep them.", "Only the nearest neighbours are listed, so longer bonds may be left out. HSE06 often makes so wide a gap too narrow, by a few tenths of an eV or, in the widest, by over 2 eV, so levels may lie further from one edge or both than is given, and one just inside the true gap may be missed. The edges' error also passes into the formation energies of charged states, and of those with a shallow or localised carrier."]}, "run_times": {"this_property": ["Our DFT code, r²SCAN single point (8 atoms, 75 k-points): 4 s on 4 vCPUs (AMD EPYC).", "Our DFT code, HSE06 single point (8 atoms, 75 k-points): 24 s on 16 vCPUs (AMD EPYC).", "Our DFT code, r²SCAN single point with band energies (8 atoms, 147 k-points, bands at 4 k-points): 7 s on 4 vCPUs (AMD EPYC).", "Our DFT code, r²SCAN DFPT Γ-point phonons, permittivity and Born charges with their ground state (8 atoms, 5×5×5 k-mesh, further k-points of its own for the field's response): 45 s on 4 vCPUs (AMD EPYC 9R45).", "pydefect, finite-size charge corrections, 31 runs: 2 to 4 s each on 4 vCPUs (AMD EPYC), summing to 75 s.", "Its runs, timed or not, include those on the perfect crystal, and any on an element, but not those behind its hull of competing phases."]}}